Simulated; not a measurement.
{"formula": "Th7Te12", "space_group": "P-6", "property": "band gap", "method": {"name": "HSE06, without phonons or spin–orbit coupling", "program": "dft", "known_error": "In our tests HSE06 left no gap in two magnets that are measured to have one of about 1 eV or more."}, "notes": ["The calculation keeps the crystal's symmetry, so it could miss a gap that needs orbitals or charges to order, or atoms to pair."], "caution": "Some of these results are doubtful; see the notes after them.", "values": {"band_gap_eV": 0.0}, "structure": {"cell": {"a": 12.517, "c": 4.359}, "sites": [["Th", "1a", 0, 0, 0], ["Th", "3j", 0.1617, 0.439, 0], ["Th", "3k", 0.4516, 0.2879, 0.5], ["Te", "3j", 0.2556, 0.2471, 0], ["Te", "3j", 0.5082, 0.1327, 0], ["Te", "3k", 0.0046, 0.2179, 0.5], ["Te", "3k", 0.1355, 0.6138, 0.5]], "relaxed_in": "r²SCAN+rVV10", "starting_structure": "a calculated one from the Materials Project"}, "ground_state": {"method": "r²SCAN+rVV10", "program": "dft", "energy_above_hull_meV_per_atom": 0, "band_gap_eV": 0.0, "band_gap_with_spin_orbit_eV": 0.0, "magnetic_order": "ferrimagnetic"}, "notes_on_the_results": {"notes": ["Neither spin has a gap at the Fermi level in HSE06.", "HSE06's run for the gap ends with other moments than the ground state's: the net moment per formula unit goes from 0.15 to 0.96 μB.", "The remaining notes are on the crystal's structure and ground state.", "DFT often gives a metal weak moments that the real one lacks, so this one's may not be real."]}, "run_times": {"this_property": ["HSE06 single point with band energies (19 atoms, 54 k-points, bands at 2 k-points, spin-polarised): 4.6 min on 32 vCPUs (AMD EPYC)."]}}